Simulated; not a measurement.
{"subject": "Diffusion of Pt along the coincidence interface of Rh(111) with β-Si3N4(0001)", "series": ["Solutes and the host's own atoms diffusing along the coincidence interface of Rh(111) with β-Si3N4(0001), in which the moving element changes", "Diffusion of Pt along interfaces of Rh (fcc), in which the liner or cap changes"], "method": "Plane-wave PAW r²SCAN, at a cutoff of 570 eV, with no spin–orbit coupling, zero-point energy, tunnelling or entropy. The periodic cell has 293 sites and one defect, 13.4 Å from its images. Its size is fixed, as are the atoms at its second interface, 10.7 Å away through the Rh and 12.0 Å on the other side. The perfect crystal's cell has 108 sites, and meshes that are about as dense. A learned potential proposed the defect's forms and the hops between them, some of several atoms at once, from 4.4 Å into the Rh, where heights are negative, to 1.0 Å beyond the interface. The guest wasn't tried on the sites of the Si3N4 or inside that, where it may lie lower. An optimiser of ours then relaxed on r²SCAN's forces the forms that might be lowest, and the forms and saddles of the lowest routes, aiming at 0.03 eV/Å, on 2 k-points and with a Gaussian smearing of 0.25 eV. Those runs had no spin. It passed by those of the host's hops that the potential, corrected by the case's DFT results, put about 0.3 eV or more under their route's top. Hops in which atoms pass from site to site in a ring round the cell were left out. Each relaxed hop was traced from end to end, in steps that move no atom by more than about 1 Å, so a short one may have no points but its ends and its top. No frequencies were calculated. Each energy is a single point on 19 k-points, with a search for lower electronic states, extrapolated from a smearing of 0.15 eV. There the program solves a few k-points and interpolates to the rest, and the search's trials take a coarser mesh. The other methods are such single points on r²SCAN's deciding structures, on 19 k-points, scaled to their own volume of Rh: PBEsol (480 eV, lengths × 0.9943) and RPBE (480 eV, lengths × 1.0142). Lengths, charges and moments are r²SCAN's. A route is a chain of hops that carries Pt on without end, at least partly along the named direction, and its migration barrier is its highest point over that defect's lowest form. A guest and its vacancy or extra atom travel together, within about half the cell's width, so routes on which they part are left out. Each activation energy counts from the lowest state in its own cell, so where the interface binds the mover it can have a higher one than the crystal and still carry more. An activation energy adds the cost of forming that defect from the lowest state of Pt in the same cell, with the host's atoms taken from or given to the perfect crystal.", "known_errors": "In random cases without a gap, a second search, twice as hard and on another potential, changed the easiest direction's value by 0.03 eV on average (2% of the mean value), and by over 0.1 eV in 4 of 32, and the other direction's by 0.02 eV on average (1% of the mean value), and by over 0.1 eV in 3 of 32. In tests, mostly of metals' grain boundaries, a new search in a cell of about twice the area changed the easiest direction's value by 0.15 eV on average (8% of the mean value), and by over 0.1 eV in 7 of 12, and the other direction's by 0.13 eV on average (6% of the mean value), and by over 0.1 eV in 3 of 11. One ordered boundary or interface at 0 K isn't a real one, which is more disordered and has many routes.", "lab_check": "This sort missed its lab check, of activation energies along wires' interfaces. Differences between liners or caps were off by 0.39 eV, or 128% of their measured size. Real liners and caps are often amorphous, and ours are crystals.", "clean_interface": {"method": "r²SCAN", "surface_cells_of_wire_and_partner": [25, 3], "angle_between_their_shortest_lattice_vectors_deg": 30.0, "wire_strain_percent": 0, "partner_principal_strains_percent": [2.0, 2.0], "wire_thickness_A": 10.7, "partner_thickness_A": 12.0, "wire_atoms_in_a_full_layer": 25, "wire_atoms_added_at_the_interface": 0, "wires_outer_layers": [{"atoms": 25, "spacing_from_the_partners_first_layer_A": 1.95}], "pairs_across_the_interface": {"Rh-N": {"shortest_A": 2.08, "within_2.56_A": {"pairs_per_nm2": 11.5, "mean_A": 2.2}}, "Rh-Si": {"shortest_A": 2.26, "within_3.04_A": {"pairs_per_nm2": 19.2, "mean_A": 2.67}}}, "work_of_separation_J_m2": 2.5, "work_of_parting_one_layer_within_the_wire_J_m2": 3.88, "found_by": "learned potentials' searches over translations and the number of the wire's atoms, with the lowest forms relaxed in r²SCAN. The orientation and termination were chosen, and the interface was kept sharp."}, "in_the_perfect_crystal": [{"defect": "Pt on a site", "searched": {"PET-MAD": {"starts": 5, "forms": 1}, "r²SCAN": {"forms": 1}}, "forms": [{"form": "A", "Pt": {"neighbours_A": {"Rh": [2.71, 2.71, 2.71, 2.71, 2.71, 2.71, 2.71, 2.71, 2.71, 2.71, 2.71, 2.71]}, "next_atom_beyond_those_A": 3.8, "Voronoi_volume_A3": 14.0, "from_the_nearest_Rh_site_A": 0.0, "Bader_charge_e": -0.32}, "over_the_lowest_form_eV": {"r²SCAN": 0.0}}], "lowest_form_over_the_lowest_state_of_Pt_here_eV": {"r²SCAN": 0.0, "PBEsol": 0.0, "RPBE": 0.0}}, {"defect": "Pt in place of Rh, with one Rh vacancy", "searched": {"PET-MAD": {"starts": 20, "forms": 4, "paths": 15}, "r²SCAN": {"forms": 5, "paths": 2, "further_tops_looked_at": 6}}, "forms": [{"form": "A", "Pt": {"neighbours_A": {"Rh": [2.66, 2.66, 2.66, 2.66, 2.69, 2.69, 2.73, 2.73, 2.73, 2.73, 2.77]}, "next_atom_beyond_those_A": 3.73, "Voronoi_volume_A3": 15.0, "from_the_nearest_Rh_site_A": 0.06, "Bader_charge_e": -0.31}, "emptiest_Rh_site_before_it_was_emptied": {"neighbours_A": {"Rh": [2.69, 2.69, 2.69, 2.69, 2.69, 2.69, 2.69, 2.69, 2.69, 2.69, 2.69, 2.69]}, "next_atom_beyond_those_A": 3.8, "Voronoi_volume_A3": 13.7}, "nearest_atom_to_that_site_now_A": 2.62, "Pt_to_that_A": 2.62, "over_the_lowest_form_eV": {"r²SCAN": 0.0}}, {"form": "B", "Pt": {"neighbours_A": {"Rh": [2.7, 2.7, 2.7, 2.7, 2.7, 2.71, 2.71, 2.71, 2.71, 2.71, 2.72, 2.72]}, "next_atom_beyond_those_A": 3.8, "Voronoi_volume_A3": 14.0, "from_the_nearest_Rh_site_A": 0.01, "Bader_charge_e": -0.32}, "emptiest_Rh_site_before_it_was_emptied": {"neighbours_A": {"Rh": [2.69, 2.69, 2.69, 2.69, 2.69, 2.69, 2.69, 2.69, 2.69, 2.69, 2.69, 2.69]}, "next_atom_beyond_those_A": 3.8, "Voronoi_volume_A3": 13.7}, "nearest_atom_to_that_site_now_A": 2.63, "Pt_to_that_A": 4.65, "over_the_lowest_form_eV": {"r²SCAN": 0.09}}, {"form": "C", "Pt": {"neighbours_A": {"Rh": [2.69, 2.69, 2.69, 2.7, 2.7, 2.7, 2.7, 2.7, 2.72, 2.72, 2.72, 2.72]}, "next_atom_beyond_those_A": 3.8, "Voronoi_volume_A3": 14.0, "from_the_nearest_Rh_site_A": 0.02, "Bader_charge_e": -0.33}, "emptiest_Rh_site_before_it_was_emptied": {"neighbours_A": {"Rh": [2.69, 2.69, 2.69, 2.69, 2.69, 2.69, 2.69, 2.69, 2.69, 2.69, 2.69, 2.69]}, "next_atom_beyond_those_A": 3.8, "Voronoi_volume_A3": 13.7}, "nearest_atom_to_that_site_now_A": 2.64, "Pt_to_that_A": 3.78, "over_the_lowest_form_eV": {"r²SCAN": 0.09}}], "lowest_form_over_the_lowest_state_of_Pt_here_eV": {"r²SCAN": 1.69, "PBEsol": 1.93, "RPBE": 1.59}, "main_hops": [{"hop": 1, "between_forms": ["A", "A"], "atoms_that_move_A": [["Pt", 2.56]], "Pt_at_the_top": {"neighbours_A": {"Rh": [2.49, 2.49, 2.49, 2.49, 2.9, 2.9, 2.9, 2.9]}, "next_atom_beyond_those_A": 3.54, "Voronoi_volume_A3": 17.4, "Bader_charge_e": -0.22}, "top_over_its_two_ends_eV": {"r²SCAN": [1.82, 1.82]}, "top_over_the_lowest_form_eV": {"r²SCAN": 1.82}}, {"hop": 2, "between_forms": ["A", "C"], "atoms_that_move_A": [["Rh", 2.61]], "Rh_at_the_top": {"neighbours_A": {"Rh": [2.46, 2.46, 2.47, 2.47, 2.87, 2.88, 2.94], "Pt": [2.91]}, "next_atom_beyond_those_A": 3.51, "Voronoi_volume_A3": 17.2, "Bader_charge_e": 0.1}, "top_over_its_two_ends_eV": {"r²SCAN": [1.91, 1.82]}, "top_over_the_lowest_form_eV": {"r²SCAN": 1.91}}], "lowest_route_in_any_direction": {"hops_in_a_repeat": 7, "repeat_A": 2.69, "highest_hop": 2, "migration_barrier_eV": {"r²SCAN": 1.91, "PBEsol": 2.05, "RPBE": 1.76}}}, {"defect": "Pt as an interstitial, or on a site beside an interstitial Rh atom", "not_calculated": "The learned potential put this defect's forms, and any routes that it found, over 1 eV above another's."}], "at_the_interface": [{"defect": "Pt on a site", "searched": {"PET-MAD": {"starts": 34, "forms": 18}, "r²SCAN": {"forms": 6}}, "forms": [{"form": "A", "Pt": {"height_A": -1.14, "neighbours_A": {"Si": [2.26], "Rh": [2.61, 2.64, 2.65, 2.67, 2.68, 2.69, 2.69, 2.7, 2.92], "N": [3.04]}, "next_atom_beyond_those_A": 3.22, "Voronoi_volume_A3": 13.9, "from_the_nearest_Rh_site_A": 0.04, "Bader_charge_e": -0.89}, "over_the_lowest_form_eV": {"r²SCAN": 0.0}}, {"form": "B", "Pt": {"height_A": -0.96, "neighbours_A": {"Rh": [2.62, 2.65, 2.71, 2.72, 2.72, 2.72, 2.73, 2.74, 2.77], "Si": [2.84], "N": [3.02, 3.06]}, "next_atom_beyond_those_A": 3.47, "Voronoi_volume_A3": 15.5, "from_the_nearest_Rh_site_A": 0.08, "Bader_charge_e": -0.3}, "over_the_lowest_form_eV": {"r²SCAN": 0.06}}], "lowest_form_over_the_lowest_state_of_Pt_here_eV": {"r²SCAN": 0.0, "PBEsol": 0.0, "RPBE": 0.0}}, {"defect": "Pt in place of Rh, with one Rh vacancy", "searched": {"PET-MAD": {"starts": 292, "forms": 267, "paths": 380}, "r²SCAN": {"forms": 22, "paths": 16, "further_tops_looked_at": 4}}, "forms": [{"form": "A", "Pt": {"height_A": -0.91, "neighbours_A": {"Si": [2.45], "Rh": [2.59, 2.65, 2.66, 2.67, 2.77, 2.83, 2.88, 2.94], "N": [2.97, 3.13]}, "next_atom_beyond_those_A": 3.37, "Voronoi_volume_A3": 16.0, "from_the_nearest_Rh_site_A": 0.27, "Bader_charge_e": -0.52}, "emptiest_Rh_site_before_it_was_emptied": {"height_A": -1.06, "neighbours_A": {"N": [2.18], "Si": [2.34]}, "next_atom_beyond_those_A": 2.64, "Voronoi_volume_A3": 13.1}, "nearest_atom_to_that_site_now_A": 2.08, "Pt_to_that_A": 2.52, "over_the_lowest_form_eV": {"r²SCAN": 0.0}}, {"form": "B", "Pt": {"height_A": -1.13, "neighbours_A": {"Si": [2.27], "Rh": [2.6, 2.61, 2.64, 2.67, 2.68, 2.69, 2.69, 2.75]}, "next_atom_beyond_those_A": 3.12, "Voronoi_volume_A3": 14.7, "from_the_nearest_Rh_site_A": 0.09, "Bader_charge_e": -0.86}, "emptiest_Rh_site_before_it_was_emptied": {"height_A": -1.06, "neighbours_A": {"N": [2.18], "Si": [2.34]}, "next_atom_beyond_those_A": 2.64, "Voronoi_volume_A3": 13.1}, "nearest_atom_to_that_site_now_A": 2.08, "Pt_to_that_A": 2.68, "over_the_lowest_form_eV": {"r²SCAN": 0.03}}, {"form": "C", "Pt": {"height_A": -1.13, "neighbours_A": {"Si": [2.27], "Rh": [2.63, 2.64, 2.68, 2.68, 2.68, 2.69, 2.7, 2.78]}, "next_atom_beyond_those_A": 3.07, "Voronoi_volume_A3": 15.1, "from_the_nearest_Rh_site_A": 0.06, "Bader_charge_e": -0.86}, "emptiest_Rh_site_before_it_was_emptied": {"height_A": -0.85, "neighbours_A": {"N": [2.11]}, "next_atom_beyond_those_A": 2.63, "Voronoi_volume_A3": 14.3}, "nearest_atom_to_that_site_now_A": 2.27, "Pt_to_that_A": 2.61, "over_the_lowest_form_eV": {"r²SCAN": 0.93}}, {"form": "D", "Pt": {"height_A": -0.91, "neighbours_A": {"N": [2.13]}, "next_atom_beyond_those_A": 2.69, "Voronoi_volume_A3": 15.5, "from_the_nearest_Rh_site_A": 0.07, "Bader_charge_e": -0.13}, "emptiest_Rh_site_before_it_was_emptied": {"height_A": -1.17, "neighbours_A": {"Si": [2.26], "Rh": [2.57, 2.58, 2.63, 2.64, 2.65, 2.67, 2.67, 2.68, 2.88]}, "next_atom_beyond_those_A": 3.03, "Voronoi_volume_A3": 13.5}, "nearest_atom_to_that_site_now_A": 2.06, "Pt_to_that_A": 2.66, "over_the_lowest_form_eV": {"r²SCAN": 1.39}}], "lowest_form_over_the_lowest_state_of_Pt_here_eV": {"r²SCAN": 0.63, "PBEsol": 0.59, "RPBE": 0.62}, "main_hops": [{"hop": 1, "between_forms": ["one that isn't listed", "B"], "atoms_that_move_A": [["Rh", 2.89]], "Rh_at_the_top": {"height_A": -1.09, "neighbours_A": {"N": [2.14], "Rh": [2.41, 2.49], "Si": [2.48], "Pt": [2.48]}, "next_atom_beyond_those_A": 2.84, "Voronoi_volume_A3": 16.0, "Bader_charge_e": 0.19}, "top_over_the_lowest_form_eV": {"r²SCAN": 2.11}}, {"hop": 2, "between_forms": ["one that isn't listed", "C"], "atoms_that_move_A": [["Rh", 2.69]], "Rh_at_the_top": {"height_A": -1.05, "neighbours_A": {"Si": [2.31], "Rh": [2.42, 2.46, 2.65, 2.73, 2.88], "N": [2.78]}, "next_atom_beyond_those_A": 3.09, "Voronoi_volume_A3": 16.9, "Bader_charge_e": -0.2}, "top_over_the_lowest_form_eV": {"r²SCAN": 2.17}}, {"hop": 3, "between_forms": ["one that isn't listed", "one that isn't listed"], "atoms_that_move_A": [["Rh", 2.37]], "Rh_at_the_top": {"height_A": -0.87, "neighbours_A": {"Si": [2.31], "Rh": [2.41, 2.53, 2.61]}, "next_atom_beyond_those_A": 3.01, "Voronoi_volume_A3": 17.7, "Bader_charge_e": -0.31}, "top_over_the_lowest_form_eV": {"r²SCAN": 2.22}}, {"hop": 4, "between_forms": ["D", "C"], "atoms_that_move_A": [["Pt", 2.63]], "Pt_at_the_top": {"height_A": -0.93, "neighbours_A": {"N": [2.24], "Si": [2.29], "Rh": [2.54, 2.56, 2.58]}, "next_atom_beyond_those_A": 2.91, "Voronoi_volume_A3": 17.4, "Bader_charge_e": -0.49}, "top_over_its_two_ends_eV": {"r²SCAN": [0.84, 1.3]}, "top_over_the_lowest_form_eV": {"r²SCAN": 2.23}}], "lowest_route_along_[-101]": {"hops_in_a_repeat": 26, "repeat_A": {"[-101]": 6.72, "[1-21]": 11.64}, "highest_hop": 4, "migration_barrier_eV": {"r²SCAN": 2.23, "PBEsol": 2.55, "RPBE": 2.01}}, "lowest_route_along_[1-21]": {"hops_in_a_repeat": 26, "repeat_A": {"[-101]": 6.72, "[1-21]": 11.64}, "highest_hop": 4, "migration_barrier_eV": {"r²SCAN": 2.23, "PBEsol": 2.55, "RPBE": 2.01}}}, {"defect": "Pt as an interstitial, or on a site beside an interstitial Rh atom", "not_calculated": "The learned potential put this defect's forms, and any routes that it found, over 1 eV above another's."}], "result": {"in the perfect crystal": {"carried_in_r²SCAN_by": "Pt in place of Rh, with one Rh vacancy", "activation_energy_eV": {"r²SCAN": 3.6, "PBEsol": 3.98, "RPBE": 3.35}}, "along [-101]": {"carried_in_r²SCAN_by": "Pt in place of Rh, with one Rh vacancy", "activation_energy_eV": {"r²SCAN": 2.86, "PBEsol": 3.14, "RPBE": 2.63}}, "along [1-21]": {"carried_in_r²SCAN_by": "Pt in place of Rh, with one Rh vacancy", "activation_energy_eV": {"r²SCAN": 2.86, "PBEsol": 3.14, "RPBE": 2.63}}, "segregation_energy_eV_negative_if_bound": {"r²SCAN": -0.25, "PBEsol": -0.19, "RPBE": -0.23}, "easiest_top_over_the_lowest_state_in_the_perfect_crystal_eV": {"r²SCAN": 2.6, "PBEsol": 2.95, "RPBE": 2.39}, "easiest_direction_less_the_perfect_crystal_eV": {"r²SCAN": -0.75, "PBEsol": -0.84, "RPBE": -0.73}, "agreement": "The methods agree on the sign. In r²SCAN, PBEsol and RPBE the activation energy is lower along the interface. They span 0.11 eV, or 13% of the largest.", "with_the_segregation_energy_counted": {"about": "That difference plus the segregation energy is the change in the activation energy of the flux of Pt, while it's dilute and in equilibrium with the perfect crystal. A strongly bound one soon fills its sites, and then gains less.", "easiest_direction_less_the_perfect_crystal_eV": {"r²SCAN": -1.0, "PBEsol": -1.03, "RPBE": -0.96}, "agreement": "The methods agree on the sign. In r²SCAN, PBEsol and RPBE that flux has a lower activation energy along the interface. They span 0.07 eV, or 7% of the largest."}, "log10_rates": {"about": "The common logarithm of (kT/h) exp(−E/kT), per second, with that activation energy as E. The prefactor is assumed, and entropies and correlation are left out, so it may be off by a few powers of ten.", "at_100_C": {"easiest direction": {"r²SCAN": -25.7, "PBEsol": -29.5, "RPBE": -22.6, "spread": 6.9}, "perfect crystal": {"r²SCAN": -35.7, "PBEsol": -40.9, "RPBE": -32.4, "spread": 8.5}}, "at_400_C": {"easiest direction": {"r²SCAN": -8.3, "PBEsol": -10.4, "RPBE": -6.5, "spread": 3.9}, "perfect crystal": {"r²SCAN": -13.8, "PBEsol": -16.7, "RPBE": -11.9, "spread": 4.8}}}}, "structures": {"of": "Pt in place of Rh, with one Rh vacancy, at the interface, relaxed in r²SCAN", "cell_A": [[13.4368, 0.0, 0.0], [-6.7184, 11.6366, 0.0], [0.0, 0.0, 22.7301]], "interface_at_z_A": 11.37, "symbols": "Si Si Si N N N N Si Si Si N N N N Si Si Si N N N N Si Si Si N N N N Si Si Si N N N N Si Si Si N N N N Rh Rh Rh Rh Rh Rh Rh Rh Rh Rh Rh Rh Rh Rh Rh Rh Rh Rh Rh Rh Rh Rh Rh Rh Rh Si Si Si N N N N Si Si Si N N N N Si Si Si N N N N Si Si Si N N N N Si Si Si N N N N Si Si Si N N N N Si Si Si N N N N Si Si Si N N N N Si Si Si N N N N Si Si Si N N N N Si Si Si N N N N Si Si Si N N N N Si Si Si N N N N Si Si Si N N N N Si Si Si N N N N Si Si Si N N N N Si Si Si N N N N Si Si Si N N N N Rh Rh Rh Rh Rh Rh Rh Rh Rh Rh Rh Rh Rh Rh Rh Rh Rh Rh Rh Rh Rh Rh Rh Rh Rh Rh Rh Rh Rh Rh Rh Rh Rh Rh Rh Rh Rh Rh Rh Rh Rh Rh Rh Rh Rh Rh Rh Rh Rh Rh Rh Rh Rh Rh Rh Rh Rh Rh Rh Rh Rh Rh Rh Rh Rh Rh Rh Rh Rh Rh Rh Rh Rh Rh Rh Rh Rh Rh Rh Rh Rh Rh Rh Rh Rh Rh Rh Rh Rh Rh Rh Rh Rh Rh Rh Rh Rh Rh Pt", "lowest_form_A": [[5.54, 6.32, 21.01], [5.15, 9.35, 21.0], [2.75, 7.55, 20.96], [4.5, 7.74, 21.07], [11.21, 1.06, 20.9], [6.91, 1.42, 20.9], [2.03, 9.16, 20.9], [-1.2, 10.26, 21.0], [5.16, 1.6, 20.96], [-4.02, 11.43, 21.01], [-2.27, 11.63, 21.07], [4.49, 4.95, 20.89], [0.19, 5.29, 20.89], [2.04, 1.4, 20.89], [-1.2, 2.49, 20.96], [-1.53, 5.52, 21.01], [9.48, 3.67, 21.0], [-2.23, 3.91, 21.07], [-2.25, 8.87, 20.9], [6.88, 9.14, 20.9], [8.8, 5.27, 20.9], [7.87, 1.4, 22.33], [1.57, 10.0, 22.33], [10.71, 0.25, 22.33], [8.96, 0.0, 22.29], [2.17, 6.68, 22.28], [6.59, 6.1, 22.42], [4.6, 10.22, 22.42], [1.18, 5.32, 22.3], [1.52, 2.25, 22.3], [4.01, 4.08, 22.3], [2.24, 3.88, 22.2], [-4.73, 10.64, 22.42], [-0.17, 10.3, 22.42], [4.7, 2.54, 22.28], [7.78, 9.15, 22.37], [8.34, 6.04, 22.37], [-2.68, 8.09, 22.37], [-4.48, 7.76, 22.28], [9.01, 2.75, 22.42], [-0.16, 2.42, 22.28], [-1.86, 6.54, 22.42], [-5.71, 11.63, 1.37], [-0.47, 2.35, 1.54], [-1.8, 4.59, 1.66], [-3.11, 6.84, 1.65], [-4.36, 9.4, 1.65], [3.65, 0.03, 1.66], [2.27, 2.32, 1.72], [0.87, 4.64, 1.72], [-0.51, 6.89, 1.37], [-1.77, 9.26, 1.48], [-0.43, 11.61, 1.4], [4.92, 2.31, 1.54], [3.58, 4.69, 1.72], [2.26, 6.99, 1.54], [0.9, 9.22, 1.62], [8.96, 0.0, 1.68], [7.53, 2.38, 1.62], [6.22, 4.76, 1.37], [4.87, 7.02, 1.66], [3.6, 9.34, 1.4], [11.73, 0.05, 1.62], [10.27, 2.33, 1.4], [8.9, 4.66, 1.48], [7.47, 7.04, 1.65], [6.3, 9.36, 1.48], [5.62, 6.38, 12.33], [5.21, 9.53, 12.32], [2.84, 7.54, 12.36], [4.61, 7.85, 12.38], [11.25, 1.24, 12.4], [6.78, 1.55, 12.38], [2.2, 9.13, 12.37], [-1.08, 10.4, 12.14], [5.11, 1.82, 12.33], [-4.02, 11.47, 12.3], [-2.27, 11.78, 12.19], [4.49, 5.04, 12.3], [0.14, 5.27, 12.27], [1.92, 1.37, 12.34], [-1.21, 2.62, 12.39], [-1.58, 5.58, 12.3], [9.29, 3.78, 12.34], [11.07, 3.98, 12.39], [-2.09, 8.93, 12.16], [6.94, 9.36, 12.25], [8.71, 5.38, 12.33], [7.88, 1.46, 13.67], [1.55, 10.08, 13.64], [10.69, 0.29, 13.68], [8.95, 0.07, 13.6], [2.25, 6.7, 13.76], [6.54, 6.41, 13.8], [4.72, 10.34, 13.76], [1.18, 5.31, 13.67], [1.51, 2.33, 13.71], [3.93, 4.16, 13.71], [2.22, 3.92, 13.6], [-4.43, 10.64, 13.76], [-0.2, 10.29, 13.68], [4.62, 2.57, 13.8], [7.95, 9.27, 13.68], [8.27, 6.27, 13.72], [-2.68, 8.06, 13.62], [-4.44, 7.86, 13.61], [8.88, 2.9, 13.76], [-0.21, 2.59, 13.8], [-2.01, 6.46, 13.73], [5.51, 6.4, 15.2], [5.2, 9.43, 15.17], [2.71, 7.63, 15.17], [4.47, 7.82, 15.15], [11.18, 1.1, 15.18], [6.93, 1.48, 15.16], [1.98, 9.23, 15.14], [-1.19, 10.28, 15.13], [5.19, 1.67, 15.18], [-3.98, 11.51, 15.18], [4.49, 0.07, 15.13], [4.47, 4.98, 15.17], [0.22, 5.37, 15.14], [1.99, 1.46, 15.16], [-1.22, 2.52, 15.2], [-1.53, 5.56, 15.17], [9.43, 3.76, 15.18], [11.18, 3.95, 15.15], [-2.21, 8.85, 15.12], [6.95, 9.25, 15.13], [8.74, 5.38, 15.17], [7.91, 1.46, 16.59], [1.52, 10.07, 16.58], [10.7, 0.23, 16.6], [8.95, 0.04, 16.58], [2.22, 6.77, 16.61], [6.5, 6.37, 16.64], [4.72, 10.27, 16.62], [1.19, 5.34, 16.58], [1.52, 2.31, 16.61], [3.98, 4.12, 16.6], [2.23, 3.92, 16.58], [-4.48, 10.65, 16.62], [-0.23, 10.25, 16.6], [4.71, 2.51, 16.63], [7.92, 9.23, 16.59], [8.25, 6.2, 16.61], [-2.72, 8.01, 16.57], [-4.48, 7.81, 16.58], [8.93, 2.9, 16.62], [-0.23, 2.49, 16.63], [-2.0, 6.4, 16.62], [5.52, 6.37, 18.09], [5.19, 9.4, 18.07], [2.73, 7.6, 18.06], [4.48, 7.79, 18.08], [11.2, 1.06, 18.05], [6.94, 1.47, 18.04], [1.99, 9.2, 18.03], [-1.2, 10.25, 18.06], [5.19, 1.64, 18.06], [-3.99, 11.47, 18.08], [4.47, 0.03, 18.08], [4.5, 4.94, 18.05], [0.21, 5.36, 18.03], [2.0, 1.44, 18.04], [-1.21, 2.49, 18.07], [-1.54, 5.53, 18.07], [9.45, 3.72, 18.07], [-2.24, 3.92, 18.08], [-2.22, 8.82, 18.03], [6.94, 9.23, 18.04], [8.72, 5.32, 18.05], [7.92, 1.44, 19.48], [1.52, 10.04, 19.48], [10.7, 0.2, 19.48], [8.96, 0.01, 19.51], [2.23, 6.75, 19.48], [6.51, 6.34, 19.54], [4.7, 10.22, 19.52], [1.2, 5.32, 19.47], [1.52, 2.28, 19.48], [3.99, 4.08, 19.48], [2.24, 3.9, 19.49], [-4.5, 10.62, 19.52], [-0.23, 10.23, 19.52], [4.71, 2.47, 19.5], [7.91, 9.19, 19.48], [8.26, 6.16, 19.5], [-2.73, 7.98, 19.48], [-4.48, 7.78, 19.51], [8.96, 2.86, 19.52], [-0.23, 2.47, 19.5], [-2.01, 6.38, 19.53], [-4.47, 10.85, 3.8], [0.89, 1.5, 3.78], [-0.47, 3.81, 3.82], [-1.78, 6.17, 3.81], [-3.1, 8.49, 3.74], [-1.78, 10.84, 3.81], [3.63, 1.52, 3.83], [2.24, 3.85, 3.88], [0.89, 6.2, 3.78], [-0.45, 8.49, 3.8], [0.88, 10.83, 3.8], [6.28, 1.51, 3.69], [4.95, 3.86, 3.76], [3.56, 6.22, 3.83], [2.25, 8.53, 3.69], [3.59, 10.83, 3.81], [8.95, 1.53, 3.82], [7.6, 3.86, 3.81], [6.25, 6.18, 3.8], [4.91, 8.53, 3.8], [6.28, 10.84, 3.82], [11.62, 1.52, 3.7], [10.3, 3.83, 3.8], [8.93, 6.16, 3.75], [7.61, 8.55, 3.75], [-3.13, 10.03, 5.97], [2.23, 0.74, 5.98], [0.89, 3.06, 6.03], [-0.42, 5.39, 5.96], [-1.79, 7.7, 5.98], [-0.47, 10.04, 5.98], [4.95, 0.73, 6.0], [3.59, 3.04, 6.03], [2.25, 5.4, 6.02], [0.9, 7.72, 5.98], [2.22, 10.04, 5.96], [7.62, 0.74, 5.97], [6.28, 3.04, 5.98], [4.92, 5.37, 5.96], [3.56, 7.73, 5.99], [4.93, 10.04, 6.01], [10.32, 0.72, 5.96], [8.97, 3.07, 5.99], [7.61, 5.39, 5.97], [6.27, 7.72, 5.97], [-5.82, 10.06, 5.98], [12.98, 0.74, 6.0], [11.65, 3.03, 5.99], [10.3, 5.38, 5.96], [-4.48, 7.72, 5.89], [-1.82, 9.27, 8.19], [3.6, -0.07, 8.15], [2.28, 2.24, 8.24], [0.92, 4.6, 8.18], [-0.42, 6.94, 8.16], [0.84, 9.25, 8.16], [6.25, -0.05, 8.17], [4.97, 2.27, 8.23], [3.6, 4.59, 8.18], [2.23, 6.91, 8.28], [3.54, 9.23, 8.17], [8.95, -0.08, 8.17], [7.67, 2.29, 8.17], [6.27, 4.57, 8.13], [4.92, 6.88, 8.1], [6.27, 9.22, 8.18], [4.94, 11.52, 8.24], [10.34, 2.23, 8.17], [9.0, 4.61, 8.18], [7.64, 6.94, 8.14], [-4.48, 9.22, 8.13], [0.88, -0.04, 8.15], [-0.41, 2.27, 8.28], [-1.75, 4.6, 8.1], [-3.19, 6.95, 8.13], [-0.61, 8.46, 10.48], [3.66, 1.39, 10.38], [2.28, 3.76, 10.33], [0.82, 6.12, 10.48], [2.06, 8.53, 10.37], [6.45, 1.56, 10.33], [4.98, 3.81, 10.63], [3.48, 6.02, 10.56], [4.8, 8.33, 10.29], [3.59, 10.72, 10.4], [9.02, 1.45, 10.31], [7.71, 3.82, 10.4], [6.32, 6.11, 10.19], [7.58, 8.43, 10.48], [6.31, 10.72, 10.5], [11.64, 1.35, 10.38], [10.46, 3.77, 10.31], [8.96, 6.14, 10.45], [-3.19, 8.5, 10.42], [-4.51, 10.73, 10.2], [0.97, 1.42, 10.52], [-0.29, 3.75, 10.52], [-1.84, 6.19, 10.15], [0.66, 10.78, 10.46]], "top_of_the_easiest_route_A": [[5.54, 6.32, 21.01], [5.15, 9.35, 21.0], [2.75, 7.55, 20.96], [4.5, 7.74, 21.07], [11.21, 1.06, 20.9], [6.91, 1.42, 20.9], [2.03, 9.16, 20.9], [-1.2, 10.26, 21.0], [5.16, 1.6, 20.96], [-4.02, 11.43, 21.01], [-2.27, 11.63, 21.07], [4.49, 4.95, 20.89], [0.19, 5.29, 20.89], [2.04, 1.4, 20.89], [-1.2, 2.49, 20.96], [-1.53, 5.52, 21.01], [9.48, 3.67, 21.0], [-2.23, 3.91, 21.07], [-2.25, 8.87, 20.9], [6.88, 9.14, 20.9], [8.8, 5.27, 20.9], [7.87, 1.4, 22.33], [1.57, 10.0, 22.33], [10.71, 0.25, 22.33], [8.96, 0.0, 22.29], [2.17, 6.68, 22.28], [6.59, 6.1, 22.42], [4.6, 10.22, 22.42], [1.18, 5.32, 22.3], [1.52, 2.25, 22.3], [4.01, 4.08, 22.3], [2.24, 3.88, 22.2], [-4.73, 10.64, 22.42], [-0.17, 10.3, 22.42], [4.7, 2.54, 22.28], [7.78, 9.15, 22.37], [8.34, 6.04, 22.37], [-2.68, 8.09, 22.37], [-4.48, 7.76, 22.28], [9.01, 2.75, 22.42], [-0.16, 2.42, 22.28], [-1.86, 6.54, 22.42], [-5.71, 11.63, 1.37], [-0.47, 2.35, 1.54], [-1.8, 4.59, 1.66], [-3.11, 6.84, 1.65], [-4.36, 9.4, 1.65], [3.65, 0.03, 1.66], [2.27, 2.32, 1.72], [0.87, 4.64, 1.72], [-0.51, 6.89, 1.37], [-1.77, 9.26, 1.48], [-0.43, 11.61, 1.4], [4.92, 2.31, 1.54], [3.58, 4.69, 1.72], [2.26, 6.99, 1.54], [0.9, 9.22, 1.62], [8.96, 0.0, 1.68], [7.53, 2.38, 1.62], [6.22, 4.76, 1.37], [4.87, 7.02, 1.66], [3.6, 9.34, 1.4], [11.73, 0.05, 1.62], [10.27, 2.33, 1.4], [8.9, 4.66, 1.48], [7.47, 7.04, 1.65], [6.3, 9.36, 1.48], [5.56, 6.34, 12.3], [5.23, 9.48, 12.32], [2.81, 7.49, 12.35], [4.57, 7.82, 12.38], [11.16, 1.2, 12.38], [6.74, 1.37, 12.4], [2.08, 9.02, 12.36], [-1.19, 10.06, 12.34], [5.05, 1.55, 12.38], [-4.04, 11.36, 12.32], [-2.26, 11.49, 12.39], [4.44, 5.0, 12.26], [-0.01, 5.14, 12.28], [2.06, 1.34, 12.29], [-1.25, 2.56, 12.4], [-1.71, 5.48, 12.37], [9.25, 3.62, 12.31], [10.99, 3.9, 12.38], [-2.25, 8.72, 12.3], [6.94, 9.29, 12.27], [8.6, 5.24, 12.26], [7.84, 1.36, 13.69], [1.54, 9.98, 13.66], [10.66, 0.23, 13.68], [8.92, -0.03, 13.62], [2.2, 6.64, 13.74], [6.47, 6.32, 13.77], [4.7, 10.28, 13.75], [1.12, 5.26, 13.64], [1.52, 2.26, 13.67], [3.91, 4.09, 13.66], [2.18, 3.87, 13.56], [-4.51, 10.56, 13.78], [-0.21, 10.13, 13.75], [4.59, 2.47, 13.77], [7.9, 9.17, 13.71], [8.19, 6.14, 13.69], [-2.81, 7.93, 13.72], [-4.54, 7.74, 13.66], [8.83, 2.8, 13.77], [-0.22, 2.47, 13.78], [-2.12, 6.33, 13.79], [5.47, 6.33, 15.18], [5.16, 9.37, 15.17], [2.68, 7.55, 15.17], [4.43, 7.75, 15.14], [11.16, 1.03, 15.17], [6.9, 1.4, 15.18], [1.99, 9.16, 15.16], [-1.22, 10.2, 15.18], [5.16, 1.61, 15.19], [-4.01, 11.44, 15.19], [4.46, -0.01, 15.15], [4.44, 4.9, 15.14], [0.18, 5.31, 15.14], [1.98, 1.41, 15.15], [-1.24, 2.43, 15.2], [-1.57, 5.46, 15.2], [9.4, 3.67, 15.18], [11.16, 3.86, 15.16], [-2.27, 8.78, 15.16], [6.91, 9.18, 15.16], [8.69, 5.28, 15.15], [7.89, 1.4, 16.6], [1.51, 10.02, 16.59], [10.68, 0.18, 16.6], [8.93, -0.01, 16.59], [2.2, 6.72, 16.61], [6.46, 6.31, 16.62], [4.69, 10.21, 16.62], [1.17, 5.29, 16.58], [1.5, 2.26, 16.59], [3.96, 4.07, 16.59], [2.21, 3.87, 16.57], [-4.52, 10.6, 16.63], [-0.25, 10.18, 16.62], [4.69, 2.46, 16.62], [7.89, 9.17, 16.6], [8.22, 6.14, 16.6], [-2.76, 7.94, 16.61], [-4.51, 7.75, 16.6], [8.91, 2.84, 16.63], [-0.25, 2.43, 16.62], [-2.03, 6.33, 16.64], [5.5, 6.33, 18.08], [5.17, 9.36, 18.07], [2.71, 7.56, 18.05], [4.46, 7.75, 18.08], [11.19, 1.02, 18.04], [6.92, 1.43, 18.05], [1.98, 9.16, 18.04], [-1.22, 10.22, 18.07], [5.17, 1.6, 18.06], [-4.01, 11.44, 18.08], [4.46, -0.01, 18.08], [4.48, 4.9, 18.04], [0.2, 5.32, 18.04], [1.98, 1.4, 18.04], [-1.22, 2.45, 18.07], [-1.55, 5.49, 18.09], [9.43, 3.68, 18.07], [-2.26, 3.88, 18.09], [-2.24, 8.78, 18.05], [6.92, 9.19, 18.05], [8.7, 5.28, 18.04], [7.92, 1.42, 19.48], [1.52, 10.03, 19.48], [10.7, 0.18, 19.48], [8.95, -0.0, 19.51], [2.23, 6.73, 19.49], [6.5, 6.32, 19.53], [4.69, 10.21, 19.52], [1.19, 5.3, 19.47], [1.52, 2.27, 19.47], [3.98, 4.07, 19.48], [2.23, 3.88, 19.49], [-4.51, 10.6, 19.53], [-0.23, 10.22, 19.52], [4.7, 2.46, 19.5], [7.9, 9.17, 19.49], [8.25, 6.14, 19.49], [-2.74, 7.96, 19.5], [-4.49, 7.76, 19.51], [8.95, 2.84, 19.53], [-0.23, 2.45, 19.49], [-2.02, 6.36, 19.54], [-4.46, 10.88, 3.79], [0.9, 1.54, 3.78], [-0.46, 3.85, 3.83], [-1.77, 6.2, 3.79], [-3.09, 8.52, 3.75], [-1.76, 10.88, 3.8], [3.64, 1.56, 3.82], [2.25, 3.88, 3.87], [0.89, 6.23, 3.75], [-0.44, 8.53, 3.8], [0.9, 10.86, 3.8], [6.3, 1.54, 3.7], [4.97, 3.88, 3.76], [3.57, 6.25, 3.83], [2.27, 8.57, 3.68], [3.61, 10.86, 3.8], [8.97, 1.57, 3.8], [7.62, 3.89, 3.82], [6.27, 6.2, 3.8], [4.92, 8.55, 3.81], [6.3, 10.87, 3.8], [11.63, 1.56, 3.7], [10.31, 3.86, 3.81], [8.94, 6.18, 3.76], [7.63, 8.56, 3.76], [-3.11, 10.09, 5.96], [2.25, 0.79, 5.96], [0.9, 3.11, 6.01], [-0.4, 5.46, 5.95], [-1.78, 7.77, 5.96], [-0.44, 10.1, 5.99], [4.98, 0.8, 5.98], [3.61, 3.09, 6.01], [2.27, 5.45, 6.01], [0.92, 7.78, 5.96], [2.25, 10.1, 5.95], [7.65, 0.8, 5.96], [6.3, 3.1, 6.0], [4.95, 5.42, 5.95], [3.59, 7.78, 5.99], [4.96, 10.08, 5.99], [10.34, 0.78, 5.96], [8.99, 3.12, 6.01], [7.63, 5.43, 5.97], [6.3, 7.76, 5.97], [-5.79, 10.1, 5.97], [13.0, 0.78, 5.98], [11.68, 3.09, 6.02], [10.33, 5.44, 5.99], [-4.44, 7.75, 5.9], [-1.79, 9.36, 8.19], [3.59, 0.04, 8.09], [2.26, 2.34, 8.16], [0.92, 4.71, 8.2], [-0.41, 7.04, 8.06], [0.89, 9.35, 8.18], [6.31, 0.07, 8.15], [4.95, 2.36, 8.27], [3.6, 4.66, 8.16], [2.27, 7.0, 8.22], [3.58, 9.31, 8.15], [9.0, 0.03, 8.13], [7.7, 2.39, 8.23], [6.3, 4.64, 8.15], [4.96, 6.94, 8.1], [6.3, 9.26, 8.18], [4.99, 11.59, 8.18], [10.38, 2.33, 8.17], [9.04, 4.69, 8.19], [7.71, 7.0, 8.13], [-4.43, 9.25, 8.13], [0.92, 0.0, 8.14], [-0.38, 2.33, 8.29], [-1.7, 4.71, 8.13], [-3.08, 7.0, 8.23], [-0.46, 8.73, 10.41], [-1.82, 11.07, 10.31], [3.61, 1.73, 10.49], [2.27, 3.88, 10.3], [2.14, 8.64, 10.33], [0.95, 10.97, 10.3], [6.44, 1.66, 10.38], [4.99, 3.99, 10.5], [3.37, 6.11, 10.49], [4.81, 8.39, 10.29], [3.61, 10.82, 10.33], [9.08, 1.63, 10.38], [7.72, 3.95, 10.5], [6.39, 6.22, 10.2], [7.63, 8.5, 10.47], [6.31, 10.76, 10.46], [11.71, 1.38, 10.36], [10.56, 3.91, 10.28], [9.05, 6.22, 10.44], [-3.1, 8.55, 10.42], [-4.46, 10.75, 10.19], [1.02, 1.41, 10.46], [-0.21, 3.66, 10.61], [-0.71, 6.19, 10.43]]}, "run_times": ["search for forms and paths on the learned potential PET-MAD, 16 runs (107 to 293 atoms): 3 to 2,463 s each on 8 vCPUs (AMD EPYC, Intel Xeon).", "search for forms and paths on the learned potential PET-MAD, 2 runs (292 to 294 atoms): 10,295 to 24,731 s each on 16 vCPUs (AMD EPYC).", "force constants on the learned potential PET-MAD, from which DFT's optimiser starts, 14 runs (292 to 293 atoms): 138 to 1,000 s each on 8 vCPUs (AMD EPYC, Intel Xeon).", "r²SCAN relaxations of forms, paths and saddles in the DFT code, 17 runs (292 to 293 atoms): 17 to 147 s each on one H100.", "r²SCAN single point, with a search for lower electronic states, in the DFT code, 16 runs (107 to 293 atoms): 42 to 146 s each on one H100.", "PBEsol stresses of the perfect crystal, for its lattice, in the DFT code (1 atoms): 6 s on 16 vCPUs (AMD EPYC).", "PBEsol single point, with a search for lower electronic states, in the DFT code, 8 runs (107 to 293 atoms): 22 to 57 s each on one H100.", "RPBE stresses of the perfect crystal, for its lattice, in the DFT code (1 atoms): 5 s on 16 vCPUs (AMD EPYC).", "RPBE single point, with a search for lower electronic states, in the DFT code, 8 runs (107 to 293 atoms): 23 to 63 s each on one H100.", "r²SCAN single point, with a search for lower electronic states, in the DFT code (293 atoms): 1,922 s on 32 vCPUs (AMD EPYC).", "PBEsol single point, with a search for lower electronic states, in the DFT code, 2 runs (108 to 293 atoms): 21 to 47 s each on one H200.", "RPBE single point, with a search for lower electronic states, in the DFT code, 2 runs (108 to 293 atoms): 22 to 56 s each on one H200.", "r²SCAN relaxations of forms, paths and saddles in the DFT code, 9 runs (107 to 108 atoms): 413 to 934 s each on 8 vCPUs (AMD EPYC 9755).", "r²SCAN single point, with a search for lower electronic states, in the DFT code (108 atoms): 765 s on 16 vCPUs (Intel Xeon)."]}